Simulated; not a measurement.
{"formula": "Sc2RhGa", "space_group": "P4/mmm", "property": "orbital make-up of the electronic states", "method": {"name": "r²SCAN, with Löwdin's projections of the states", "program": "our DFT code", "known_error": "In our tests on 61 crystals, our DFT code and VASP agreed within 0.05 eV on a centre and 1 point on a share nine times in ten, but another choice of orbitals often changes a share by 10 to 60% of itself, and typically moves a centre by 0.1 eV, or by 0.3 for an early metal's d and 0.7 for a metal's p."}, "notes": ["Our DFT code projects the states on free atoms' orbitals, made orthogonal by Löwdin's method, and our own script averages over energy, so counts and shares are approximate.", "A shell's centre is the mean energy of the middle 80% of its filled states, over all its element's atoms, and its marks are the means around their 10% and 90% points. Its count includes its share of the bonds, so a formally empty shell has one too.", "Energies are from the Fermi level, and states are counted down to −12 eV, or −17 for Sc 3d, Ga 4s and Ga 4p. A shell may have gaps between its marks, so its centre is a mean and needn't be a level. Weight in a distant band can pull a mark far out, and the centre too.", "Densities of states are of both spins, and are converged to about 5%, except beside narrow peaks and in dips. Those at the Fermi level are averaged over about 0.1 eV, so beside a steep edge they take in its tail.", "The rest of the states lies in shells that aren't named, such as most elements' outer s, or in no orbital, as between the atoms. Most metals' empty p shells aren't projected on, so their neighbours' counts and shares take in part of that weight.", "The d shell of Sc is wide enough to take in part of the neighbours' states, so its weight in the filled states and at the Fermi level can be too high."], "caution": "The crystal's structure or ground state is in some doubt; see the notes after the results.", "structure": {"cell": {"a": 4.602, "c": 3.322}, "sites": [["Sc", "2e", 0, 0.5, 0.5], ["Rh", "1a", 0, 0, 0], ["Ga", "1c", 0.5, 0.5, 0]], "relaxed_in": "r²SCAN", "starting_structure": "a calculated one from the Alexandria database"}, "values": {"filled_shells": {"Sc 3d": {"electrons_per_atom": 1.8, "centre_eV": -2.19, "lower_mark_eV": -4.8, "upper_mark_eV": -0.4}, "Rh 4d": {"electrons_per_atom": 8.4, "centre_eV": -2.67, "lower_mark_eV": -3.6, "upper_mark_eV": -1.6}, "Ga 4s": {"electrons_per_atom": 1.2, "centre_eV": -6.81, "lower_mark_eV": -8.1, "upper_mark_eV": -3.1}, "Ga 4p": {"electrons_per_atom": 2.6, "centre_eV": -2.55, "lower_mark_eV": -4.8, "upper_mark_eV": -0.7}}, "states_at_the_fermi_level_per_eV_per_atom": 0.51, "mean_states_per_eV_per_atom_in_ranges_from_the_fermi_level": {"−1.5 to 0 eV": 0.53, "−0.3 to 0 eV": 0.48, "0 to 0.3 eV": 0.53, "0 to 1.5 eV": 0.9}, "shares_at_the_fermi_level_percent": {"Sc 3d": 48, "Rh 4d": 23, "Ga 4p": 14, "Ga 4s": 2, "the rest": 12}, "states_at_the_fermi_level_per_eV_per_atom_of_its_element": {"Sc 3d": 0.49, "Rh 4d": 0.47, "Ga 4s": 0.041, "Ga 4p": 0.29}}, "ground_state": {"method": "r²SCAN", "program": "our DFT code", "energy_above_hull_meV_per_atom": 45, "magnetic_order": "none"}, "notes_on_the_results": {"notes": ["Within 1.5 eV of the Fermi level the density of states, per eV and atom and averaged over about 0.1 eV, is highest (1.77) at +1.30 eV. Within 1.5 eV of the Fermi level it is lowest (0.39) at +0.40 eV.", "The remaining notes are on the crystal's structure and ground state.", "Another structure of this formula, one from Alexandria in space group P4/mmm too but with its atoms arranged differently, lies 21 meV per atom below the crystal."]}, "run_times": {"this_property": ["Our DFT code, r²SCAN single point with density of states (4 atoms, 704 k-points, 3,920-point k-mesh for the density of states): 34 s on 4 vCPUs (Intel Xeon)."]}}